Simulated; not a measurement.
{"formula": "Mg5HfIr6", "space_group": "Cmmm", "property": "orbital make-up of the electronic states", "method": {"name": "r²SCAN, with Löwdin's projections of the states", "program": "our DFT code", "known_error": "In our tests on 61 crystals, our DFT code and VASP agreed within 0.05 eV on a centre and 1 point on a share nine times in ten, but another choice of orbitals often changes a share by 10 to 60% of itself, and typically moves a centre by 0.1 eV, or by 0.3 for an early metal's d and 0.7 for a metal's p."}, "notes": ["Our DFT code projects the states on free atoms' orbitals, made orthogonal by Löwdin's method, and our own script averages over energy, so counts and shares are approximate.", "A shell's centre is the mean energy of the middle 80% of its filled states, over all its element's atoms, and its marks are the means around their 10% and 90% points. Its count includes its share of the bonds, so a formally empty shell has one too.", "Energies are from the Fermi level, and states are counted down to −12 eV, or −17 for Hf 5d. A shell may have gaps between its marks, so its centre is a mean and needn't be a level. Weight in a distant band can pull a mark far out, and the centre too.", "Densities of states are of both spins, and are converged to about 5%, except beside narrow peaks and in dips. Those at the Fermi level are averaged over about 0.1 eV, so beside a steep edge they take in its tail.", "The rest of the states lies in shells that aren't named, such as most elements' outer s, or in no orbital, as between the atoms. Most metals' empty p shells aren't projected on, so their neighbours' counts and shares take in part of that weight.", "These states are calculated without spin–orbit coupling, which would split Hf 5d and Ir 5d."], "values": {"filled_shells": {"Hf 5d": {"electrons_per_atom": 3.1, "centre_eV": -3.13, "lower_mark_eV": -4.8, "upper_mark_eV": -1.0}, "Ir 5d": {"electrons_per_atom": 8.4, "centre_eV": -2.23, "lower_mark_eV": -4.1, "upper_mark_eV": -0.7}}, "states_at_the_fermi_level_per_eV_per_atom": 0.34, "mean_states_per_eV_per_atom_in_ranges_from_the_fermi_level": {"−1.5 to 0 eV": 1.11, "−0.3 to 0 eV": 0.47, "0 to 0.3 eV": 0.34, "0 to 1.5 eV": 0.22}, "shares_at_the_fermi_level_percent": {"Ir 5d": 54, "Hf 5d": 6, "the rest": 39}, "states_at_the_fermi_level_per_eV_per_atom_of_its_element": {"Hf 5d": 0.27, "Ir 5d": 0.37}}, "structure": {"cell": {"a": 4.415, "b": 13.204, "c": 6.239}, "sites": [["Mg", "2a", 0, 0, 0], ["Mg", "4i", 0, 0.3339, 0], ["Mg", "4j", 0, 0.3311, 0.5], ["Hf", "2d", 0, 0, 0.5], ["Ir", "4l", 0, 0.5, 0.2473], ["Ir", "8n", 0, 0.1673, 0.2478]], "relaxed_in": "r²SCAN", "starting_structure": "a calculated one from the Alexandria database"}, "ground_state": {"method": "r²SCAN", "program": "our DFT code", "energy_above_hull_meV_per_atom": 34, "magnetic_order": "none"}, "notes_on_the_results": {"notes": ["Within 1.5 eV of the Fermi level the density of states, per eV and atom and averaged over about 0.1 eV, is highest (1.67) at −1.20 eV. Within 1.5 eV of the Fermi level it is lowest (0.10) at +1.15 eV."]}, "run_times": {"this_property": ["Our DFT code, r²SCAN single point with density of states (12 atoms, 486 k-points, 2,816-point k-mesh for the density of states): 48 s on 16 vCPUs (AMD EPYC)."]}}